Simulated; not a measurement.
{"material": "Ruddlesden–Popper Sr₄Ti₃O₁₀ with 1 Pb for Sr in 2 formula units, stress-free", "wanted": "its permittivity, soft modes and gap, as a capacitor's dielectric", "series": ["Ruddlesden–Popper Sr₄Ti₃O₁₀ with 1 M for Sr in 2 formula units, stress-free: M changes", "Ruddlesden–Popper Sr₄Ti₃O₁₀ with n times 1 Pb for Sr, in the lowest arrangement found, stress-free: the share changes"], "method": "Plane-wave PAW DFT in VASP 6.6.1 (a patched build, r10), at 0 K and without spin, in a neutral periodic cell, Sr₇PbTi₆O₂₀. It has a cutoff of 600 eV, mostly the GW potentials, a correction for Pulay stress, and 16 k-points, moved a quarter of a step off Γ. The learned potential PET-MAD relaxed all 2 distinct arrangements of the added and missing atoms. It then searched for distortions from 35 shaken starts, and PBEsol relaxed its lowest minimum. Each functional relaxed the atoms and the lattice itself, and went on downhill wherever a vibration at Γ was unstable, alone or with a strain, whose stiffness was taken from the learned potential. So only distortions with this cell's period were tried. Force constants are by central differences: along all 99 directions in PBEsol, and along the soft and polar ones (24 in r²SCAN+rVV10 and 26 in the LDA) in the others, with PBEsol's between the rest. Optical permittivities and Born charges are by perturbation theory, which VASP doesn't have for meta-GGAs. So each permittivity that is labelled r²SCAN+rVV10 has that functional's structure and forces, but PBEsol's optical part and Born charges on that structure. For fields of 1 MV/cm, the atoms are relaxed at fixed strain under the field's forces on their zero-field Born charges, with the symmetry that the field leaves. Gaps are on a finer mesh through Γ. A hybrid's is for the r²SCAN+rVV10 structure, as PBEsol's gap there plus the hybrid's change from it on a coarse mesh. The dielectric-dependent hybrid is PBE0 with its share of exact exchange set to 1 over PBEsol's mean optical permittivity there.", "definitions": "Permittivities are relative and at fixed strain, for one domain with classical ions at 0 K, and have no part from moving walls, hopping defects or carriers. a, b and c are the conventional axes of the ideal Ruddlesden–Popper structure, as this cell deforms them. Where it shears them, values along a, b and c are along the three perpendicular directions that lie nearest to them. A mean is a third of the trace. A numerical range is for every force constant being 0.1 eV/Å² stiffer or softer, and a permittivity is given as over a value where a direction that carries a dipole is too flat to resolve. The permittivity between two fields is the change in electric displacement over the change in field, each applied to the relaxed cell. An axis's soft mode is the lowest transverse vibration that gives at least a tenth of the ions' permittivity along it, or else the one that gives most. Where several give about a tenth, a slight change in the forces can change which that is. A negative frequency is an imaginary one. A polar distortion is one that allows a polarisation which the ions on their ideal sites wouldn't, and may be only a dopant's off-centring. Shifts are from the nearest ideal sites, less the anions' mean shift. Their polarisation has no part from the electrons, and includes that of the atoms that move around a dopant or vacancy, which isn't ferroelectricity. Space groups hold within 0.012 Å, and coordinations are Hoppe's effective ones. A cell's framework is the bonds of the cations on Ti's sites, up to 1.3 times each one's mean length. The cell counts as its phase while it keeps most of the ideal framework's bonds, gains few others, and keeps roughly its shape, so it may be tilted, distorted, or rebuilt around a dopant.", "known_errors": ["Against measurements, where the first method is judged by marks that were set beforehand. In these checks alone, a cell with any polar distortion counts as having a 1/ε of 0, since none of the measured crystals is ferroelectric.", "1/ε of titanates and KTaO₃ at room temperature, in r²SCAN+rVV10, PBEsol and the LDA: 5 values are off by a mean 46%, 61% and 32%, or with signs −43%, −61% and −12% (mark 20%). That misses. Scored again afterwards, with each polar cell's own permittivity: 5 values are off by a mean 36%, 42% and 32%, or with signs −33%, −41% and −12%.", "1/ε of rutile, titanates and BaZrO₃ under 50 K, in r²SCAN+rVV10, PBEsol and the LDA: 6 values are off by a mean 32%, 49% and 31%, or with signs −27%, −49% and −2.7% (mark 20%). That misses.", "1/ε between undoped oxides or their axes, in r²SCAN+rVV10, PBEsol and the LDA: 20 changes are off by 23%, 24% and 26% of their mean size (mark 50%); the sign is right in 20, 20 and 20 of 20 (mark 80%). That passes. Scored again afterwards, with each polar cell's own permittivity: 20 changes are off by 24%, 26% and 26% of their mean size; the sign is right in 20, 19 and 20 of 20.", "1/ε with doping or alloying, in rutile, perovskites and MgO, where Al in rutile has only a sign, in r²SCAN+rVV10, PBEsol and the LDA: 7 changes are off by 132%, 122% and 136% of their mean size (mark 50%); the sign is right in 8, 5 and 7 of 10 (mark 80%). That misses. Scored again afterwards, with each polar cell's own permittivity: 7 changes are off by 62%, 72% and 63% of their mean size; the sign is right in 8, 6 and 7 of 10.", "Whether a crystal, alloy or strained film is ferroelectric when cold, in r²SCAN+rVV10, PBEsol and the LDA: it's right in 17, 15 and 17 of 19 (mark 80%). That passes.", "SrTiO₃'s permittivity between ±1 MV/cm at room temperature, from a fit that is probably extrapolated, and which of two directions in rutile a field lowers more, in r²SCAN+rVV10, PBEsol and the LDA: 1 value is off by 39%, 54% and 17%, or with signs 39%, 54% and 17% (mark 30%); the sign is right in 1, 1 and 1 of 1 (mark 100%). That misses.", "Undoped oxides' soft modes at room temperature, in r²SCAN+rVV10, PBEsol and the LDA: 11 values are off by a mean 17%, 27% and 15%, or with signs −14%, −27% and −9% (mark 15%). That misses.", "Undoped oxides' lattice constants at room temperature, in r²SCAN+rVV10, PBEsol and the LDA: 12 values are off by a mean 0.2%, 0.3% and 1.2%, or with signs −0.2%, −0.3% and −1.2% (mark 0.5%). That passes.", "Undoped oxides' optical permittivity, which for the first method is PBEsol's on its structure, in r²SCAN+rVV10, PBEsol and the LDA: 7 values are off by a mean 15%, 16% and 15%, or with signs 15%, 16% and 15% (mark 10%). That misses.", "Undoped oxides' gaps, mostly optical ones, in HSE06, the dielectric-dependent hybrid, r²SCAN+rVV10, PBEsol and the LDA: 18 values are off by a mean 8%, 6%, 29%, 42% and 40%, or with signs −2.6%, 3.0%, −29%, −42% and −40% (mark 10%); 11 changes are off by 38%, 20%, 38%, 48% and 43% of their mean size (mark 50%); the sign is right in 10, 11, 10, 9 and 10 of 11 (mark 80%). That passes.", "A ferroelectric cell's permittivity is that of one frozen domain. So a dopant or strain that makes it more polar can lower it here, and yet raise it at room temperature, by bringing the Curie point nearer. No such permittivity has a check against measurements.", "A finer k-mesh moved a soft mode's force constant by up to 0.1 eV/Å² in rutile, anatase and SrTiO₃, which is about 3% of a permittivity of 100, and 30% of one of 1,000. Equivalent axes can differ by as much. Four cases were repeated whole on finer meshes, which moved their gaps by under 1%.", "In the first 63 repeats in Quantum ESPRESSO, with other potentials, PBEsol's 1/ε differed by a median 3%. Soft crystals differed more: KTaO₃'s permittivity was about 330 here and 2,500 there, and BaO's 109 and 75.", "A doped cell is one arrangement, and not an average over them. So the arrangement, and the cell's shape, can decide the sign of a change, and of a trend with the share.", "The learned potential slightly favours polar forms. Of the first 135 cells that were searched again from another seed, two ended lower, by 1 and 4 meV per formula unit. "], "doubts": ["Some of these results are doubtful; see the notes after them."], "static_permittivity_along_a_b_c": {"r²SCAN+rVV10": [207, 312, 58.8], "PBEsol": [246, 620, 60.9], "LDA": [177, 224, 52.1]}, "mean_static_permittivity": {"r²SCAN+rVV10": 193, "PBEsol": 310, "LDA": 151}, "optical_permittivity_along_a_b_c": {"PBEsol on the r²SCAN+rVV10 structure": [6.04, 6.11, 5.86], "PBEsol": [6.02, 6.1, 5.86], "LDA": [6.09, 6.13, 5.88]}, "along b (the most polarisable axis in PBEsol)": {"static_permittivity's_numerical_range": {"r²SCAN+rVV10": [274, 363], "PBEsol": [477, 910], "LDA": [203, 250]}, "permittivity_between_fields_of_±1_MV_per_cm": {"r²SCAN+rVV10": 165, "PBEsol": 185, "LDA": 149}, "polarisation_gained_in_each_field_uC_per_cm2": {"r²SCAN+rVV10": [14.6, 14.39], "PBEsol": [17.05, 15.47], "LDA": [13.3, 12.84]}, "energy_stored_in_each_field_J_per_cm3": {"r²SCAN+rVV10": [5.71, 5.65], "PBEsol": [5.73, 5.51], "LDA": [5.62, 5.41]}}, "soft_mode_along_a_b_c_per_cm": {"r²SCAN+rVV10": [64, 73, 89], "PBEsol": [57, 50, 86], "LDA": [92, 76, 172]}, "its_share_of_the_ions'_permittivity": {"r²SCAN+rVV10": [0.17, 0.27, 0.12], "PBEsol": [0.21, 0.74, 0.11], "LDA": [0.12, 0.16, 0.18]}, "the_cell's_lowest_and_highest_optical_vibration_per_cm": {"PBEsol": [47, 814]}, "gap_eV": {"r²SCAN+rVV10": 1.75, "PBEsol": 1.41, "LDA": 1.3, "HSE06": 2.58, "dielectric-dependent hybrid": 2.67}, "dielectric-dependent_hybrid's_share_of_exact_exchange": 0.167, "space_group": {"r²SCAN+rVV10": "P1, with a polar distortion", "PBEsol": "P1, with a polar distortion", "LDA": "P1, with a polar distortion"}, "a_b_c_A": {"r²SCAN+rVV10": [3.901, 3.892, 28.169], "PBEsol": [3.897, 3.885, 28.101], "LDA": [3.857, 3.849, 27.85]}, "angles_deg": {"r²SCAN+rVV10": [90.0, 89.5, 90.0], "PBEsol": [90.0, 89.5, 90.0], "LDA": [90.0, 89.5, 90.0]}, "volume_per_formula_unit_A3": {"r²SCAN+rVV10": 213.82, "PBEsol": 212.73, "LDA": 206.74}, "mean_polar_shift_of_Ti_along_a_b_c_A": {"r²SCAN+rVV10": [-0.034, 0.0, -0.006], "PBEsol": [-0.036, -0.004, -0.007], "LDA": [-0.021, -0.001, -0.01]}, "polarisation_of_the_ions'_shifts_by_formal_charges_uC_per_cm2": {"r²SCAN+rVV10": 5.9, "PBEsol": 6.1, "LDA": 4.5}, "mean_angle_at_the_anions_that_join_octahedra_deg": {"r²SCAN+rVV10": 176.1, "PBEsol": 174.2, "LDA": 173.8}, "what_explains_them_in_r²SCAN+rVV10": {"by_element": {"Sr": {"mean_bond_A": 2.713, "shortest_bond_A": 2.491, "coordination": 10.5, "largest_shift_A": 0.05, "mean_PBEsol_born_charge_along_a_b_c_e": [2.51, 2.5, 2.62]}, "Pb": {"mean_bond_A": 2.606, "shortest_bond_A": 2.443, "coordination": 7.2, "largest_shift_A": 0.19, "mean_PBEsol_born_charge_along_a_b_c_e": [3.27, 3.33, 4.08]}, "Ti": {"mean_bond_A": 1.951, "shortest_bond_A": 1.874, "coordination": 6.0, "largest_shift_A": 0.05, "mean_PBEsol_born_charge_along_a_b_c_e": [7.0, 7.15, 6.36]}, "O": {"largest_shift_A": 0.18, "mean_PBEsol_born_charge_along_a_b_c_e": [-3.14, -3.19, -3.03]}}, "framework's_bonds": {"ideal": 36, "lost": 0, "new": 0}, "valence_edge": {"over_the_mean_potential_at_the_oxygen_cores_eV": 122.7, "elements'_shares": {"O": 0.63, "Pb": 0.32}}, "conduction_edge": {"over_the_mean_potential_at_the_oxygen_cores_eV": 124.45, "elements'_shares": {"Ti": 0.95}}}, "changes": {"from": "Ruddlesden–Popper Sr₄Ti₃O₁₀, stress-free", "1000 over the mean static permittivity": {"r²SCAN+rVV10": -0.2, "PBEsol": 1.2, "LDA": -0.1, "methods_agree_on_the_sign": "too close to tell"}, "the permittivity between fields of ±1 MV/cm along the most polarisable axis": {"r²SCAN+rVV10": 18.0, "PBEsol": 13.0, "LDA": 14.0, "methods_agree_on_the_sign": "yes"}, "the gap, in eV": {"r²SCAN+rVV10": -0.52, "PBEsol": -0.46, "LDA": -0.58, "HSE06": -0.82, "dielectric-dependent hybrid": -0.78, "methods_agree_on_the_sign": "yes"}}, "r²SCAN+rVV10_structure": {"cell_A": [[3.901, 3.892, 0.017], [3.901, -3.892, 0.016], [-2.011, -1.947, -14.093]], "fractional_positions": {"Sr": "0.2036 0.5008 0.4047; 0.0679 0.4996 0.1367; 0.2953 0.9976 0.5954; 0.5677 0.9987 0.1379; 0.4300 0.9984 0.8635; 0.7933 0.4961 0.5952; 0.9303 0.4989 0.8633", "Pb": "0.6877 0.9818 0.4111", "Ti": "0.3578 0.4984 0.7203; 0.1355 0.9979 0.2788; 0.8593 0.9977 0.7225; 0.9982 0.9988 0.0008; 0.6373 0.4962 0.2781; 0.4982 0.4978 0.9996", "O": "0.1061 0.2483 0.7223; 0.1085 0.7479 0.7205; 0.2891 0.4921 0.5815; 0.4225 0.5041 0.8614; 0.3885 0.2628 0.2752; 0.6072 0.2453 0.7254; 0.2406 0.9944 0.4179; 0.7798 0.9950 0.5844; 0.0649 0.0124 0.1382; 0.9362 0.9935 0.8614; 0.2596 0.2432 0.0000; 0.3946 0.7595 0.2700; 0.6095 0.7444 0.7237; 0.2454 0.7437 0.0037; 0.9008 0.7507 0.2750; 0.8969 0.2563 0.2803; 0.7047 0.5325 0.4178; 0.5819 0.4961 0.1382; 0.7433 0.7597 0.9995; 0.7577 0.2596 0.9957"}}, "notes_on_the_results": {"doubts": ["In PBEsol a vibration that carries a dipole is so soft that the static permittivity along b (the most polarisable axis in PBEsol) is uncertain by more than 20%.", "The functionals differ more than twofold on the static permittivity along b (the most polarisable axis in PBEsol).", "In r²SCAN+rVV10, PBEsol and the LDA the cell is polar, so its permittivity may be a frozen ferroelectric's, and far from that at room temperature."]}, "run_times": ["a search with the learned potential PET-MAD (34 atoms): 192 s on 16 vCPUs (AMD EPYC).", "PBEsol relaxation in VASP, 2 runs (34 atoms): 290 to 523 s each on 32 vCPUs (Intel Xeon).", "PBEsol forces on displaced atoms in VASP, 17 runs (34 atoms): 1,192 to 2,304 s each on 32 vCPUs (AMD EPYC, Intel Xeon).", "r²SCAN+rVV10 relaxation in VASP, 2 runs (34 atoms): 1,523 to 1,842 s each on 32 vCPUs (AMD EPYC, Intel Xeon).", "PBEsol permittivity and Born charges by perturbation theory in VASP, 2 runs (34 atoms): 2,373 to 2,614 s each on 32 vCPUs (AMD EPYC, Intel Xeon).", "r²SCAN+rVV10 forces on displaced atoms in VASP, 14 runs (34 atoms): 669 to 2,364 s each on 32 vCPUs (AMD EPYC, Intel Xeon).", "r²SCAN+rVV10 relaxation under constant forces in VASP, 6 runs (34 atoms): 772 to 2,982 s each on 32 vCPUs (AMD EPYC, Intel Xeon).", "r²SCAN+rVV10 levels on a fine mesh in VASP (34 atoms): 358 s on 32 vCPUs (AMD EPYC).", "PBEsol relaxation under constant forces in VASP, 2 runs (34 atoms): 830 to 1,023 s each on 32 vCPUs (Intel Xeon).", "PBEsol levels on a fine mesh in VASP, 2 runs (34 atoms): 306 to 327 s each on 32 vCPUs (AMD EPYC).", "LDA relaxation in VASP (34 atoms): 628 s on 32 vCPUs (Intel Xeon).", "LDA forces on displaced atoms in VASP, 6 runs (34 atoms): 374 to 1,843 s each on 32 vCPUs (AMD EPYC, Intel Xeon).", "LDA permittivity and Born charges by perturbation theory in VASP (34 atoms): 3,220 s on 32 vCPUs (Intel Xeon).", "LDA relaxation under constant forces in VASP, 2 runs (34 atoms): 939 to 1,081 s each on 32 vCPUs (AMD EPYC, Intel Xeon).", "LDA levels on a fine mesh in VASP (34 atoms): 341 s on 32 vCPUs (Intel Xeon).", "HSE06 single point in VASP (34 atoms): 1,571 s on 32 vCPUs (AMD EPYC).", "dielectric-dependent hybrid single point in VASP (34 atoms): 1,385 s on 32 vCPUs (AMD EPYC)."]}